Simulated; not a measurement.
{"formula": "Li2AlH5", "space_group": "Cmcm", "property": "band gap", "method": {"name": "HSE06, without phonons or spin–orbit coupling, but for the values that name the coupling", "program": "dft", "known_error": "In our tests on crystals other than halides to which it gave 4 to 6 eV, HSE06 missed 14 measured band gaps by 0.4 eV on average, nearly always too narrow, and 28 edges of absorption by as much, either way."}, "notes": ["HSE06's band edges were sought on its k-mesh, at points where the ground state's bands lie at or near their edges, and where its own levels pointed to a narrower gap. So a place that symmetry doesn't fix is usually taken from those bands, and is only rough.", "Coordinates of k are in the reciprocal axes of the conventional cell."], "structure": {"cell": {"a": 3.479, "b": 9.494, "c": 9.107}, "sites": [["Li", "8f", 0, 0.1362, 0.0622], ["Al", "4c", 0, 0.8271, 0.25], ["H", "4c", 0, 0.3048, 0.25], ["H", "8f", 0, 0.0503, 0.6181], ["H", "8f", 0, 0.2993, 0.6086]], "relaxed_in": "r²SCAN", "starting_structure": "a calculated one, made by putting other elements into a structure from the Materials Project or the Crystallography Open Database and relaxing it with the learned potential PET-OMat"}, "values": {"band_gap_eV": 4.06, "gap_type": "indirect", "valence_top_at": "Γ", "conduction_bottom_at": "near k = (0.33, 0, 0)", "least_direct_gap_eV": 4.22, "least_direct_gap_at": "near k = (0.33, 0, 0)", "band_gap_with_spin_orbit_eV": 4.06}, "ground_state": {"method": "r²SCAN", "program": "dft", "energy_above_hull_meV_per_atom": 20, "band_gap_eV": 3.52, "magnetic_order": "none"}, "notes_on_the_results": {"notes": ["Spin–orbit coupling doesn't change the gap in r²SCAN on this structure, and so is taken not to change HSE06's."]}, "run_times": {"this_property": ["HSE06 single point with band energies (16 atoms, 48 k-points, bands at 2 k-points): 6 s on 16 vCPUs (Intel Xeon).", "r²SCAN+SOC single point with band energies (16 atoms, 80 k-points, with a search for the band edges over many further k-points): 6 s on 16 vCPUs (Intel Xeon).", "Together these used 3.2 vCPU-minutes.", "Of these, the runs added for a study of the band edges with spin–orbit coupling (methods run: r²SCAN+SOC) used 96 vCPU-seconds.", "A calculation may also rest on runs that weren't added for it."]}}